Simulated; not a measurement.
{"formula": "KGdW2O8", "space_group": "C2/c", "property": "orbital make-up of the electronic states", "method": {"name": "r²SCAN, with Löwdin's projections of the states", "program": "our DFT code", "known_error": "In our tests on 61 crystals, our DFT code and VASP agreed within 0.05 eV on a centre and 1 point on a share nine times in ten, but another choice of orbitals often changes a share by 10 to 60% of itself, and typically moves a centre by 0.1 eV, or by 0.3 for an early metal's d and 0.7 for a metal's p."}, "notes": ["Our DFT code projects the states on free atoms' orbitals, made orthogonal by Löwdin's method, and our own script averages over energy, so counts and shares are approximate.", "A shell's centre is the mean energy of the middle 80% of its filled states, over all its element's atoms, and its marks are the means around their 10% and 90% points. Its count includes its share of the bonds, so a formally empty shell has one too.", "What a shell has below the lowest energy that is counted, as in the 2s bands of N, O and F, is left out, so its count can be short.", "r²SCAN puts Gd's filled 4f states about 3 eV too high, and its empty ones too low.", "Energies are from the valence-band top, and states are counted down to −12 eV, or −17 for K 3p. A shell may have gaps between its marks, so its centre is a mean and needn't be a level. Weight in a distant band can pull a mark far out, and the centre too.", "The shares of the highest filled and the lowest empty state are means over any states that are degenerate with them. Those within 0.3 eV can differ, since a flatter band nearby can outweigh that state.", "The rest of the states lies in shells that aren't named, such as most elements' outer s, or in no orbital, as between the atoms. Most metals' empty p shells aren't projected on, so their neighbours' counts and shares take in part of that weight.", "The d shell of Gd is wide enough to take in part of the neighbours' states, so its weight in the filled states can be too high.", "These states are calculated without spin–orbit coupling, which would split Gd 4f and W 5d.", "The remaining notes are on the crystal's structure and ground state.", "A real form can lie above another if it is made at high pressure or temperature. DFT can also misrank two forms, as r²SCAN puts rutile above anatase, and hcp Co above bcc.", "In a wide-gap oxide of Ti, V, Nb, Ta, Mo or W, the gap in r²SCAN is typically 0 to 15% below the measured edge of absorption, by our tests.", "r²SCAN can choose the wrong magnetic order, or give one to a crystal that really has none."], "caution": "The crystal's structure or ground state is in some doubt; see the notes after the results.", "structure": {"cell": {"a": 8.372, "b": 10.141, "c": 7.587, "beta": 90.9}, "sites": [["K", "4e", 0, 0.1828, 0.25], ["Gd", "4e", 0, 0.7528, 0.25], ["W", "8f", 0.1929, 0.5004, 0.4828], ["O", "8f", -0.0043, 0.3801, 0.0195], ["O", "8f", 0.1764, 0.1238, 0.9266], ["O", "8f", 0.1728, 0.1299, 0.5662], ["O", "8f", 0.1825, 0.4351, 0.7522]], "relaxed_in": "r²SCAN", "starting_structure": "a calculated one from the Materials Project"}, "values": {"filled_shells": {"K 3p": {"electrons_per_atom": 6.0, "centre_eV": -11.01, "lower_mark_eV": -11.1, "upper_mark_eV": -10.9}, "Gd 5d": {"electrons_per_atom": 1.1, "centre_eV": -2.94, "lower_mark_eV": -5.0, "upper_mark_eV": -0.9}, "Gd 4f": {"electrons_per_atom": 7.1, "centre_eV": -2.14, "lower_mark_eV": -2.5, "upper_mark_eV": -1.6}, "W 5d": {"electrons_per_atom": 3.1, "centre_eV": -3.98, "lower_mark_eV": -5.3, "upper_mark_eV": -2.1}, "O 2p": {"electrons_per_atom": 4.8, "centre_eV": -2.23, "lower_mark_eV": -4.7, "upper_mark_eV": -0.5}}, "shares_within_0.3_eV_of_the_valence_band_top_percent": {"O 2p": 96, "Gd 4f": 1, "W 5d": 1, "the rest": 2}, "shares_within_0.3_eV_of_the_conduction_band_bottom_percent": {"W 5d": 67, "O 2p": 25, "Gd 5d": 3, "Gd 4f": 1, "the rest": 3}, "shares_of_the_highest_filled_state_percent": {"O 2p": 96, "Gd 4f": 1, "the rest": 2}, "shares_of_the_lowest_empty_state_percent": {"W 5d": 69, "O 2p": 22, "Gd 5d": 4, "Gd 4f": 1, "the rest": 4}, "other_spins_edge_below_the_valence_band_top_eV": 0.01, "other_spins_edge_above_the_conduction_band_bottom_eV": 0.0, "top_and_bottom_have_opposite_spins": false}, "ground_state": {"method": "r²SCAN", "program": "our DFT code", "energy_above_hull_meV_per_atom": 6, "magnetic_order": "ferromagnetic", "kind_of_order_is_decided_in_this_method": false}, "notes_on_the_results": {"notes": ["The highest energy at which K 3p holds most of the states is −10.93 eV, and the next band begins 4.80 eV above that.", "The remaining notes are on the crystal's structure and ground state.", "The crystal lies 6 meV per atom above another structure of this formula, one built by analogy with a form of KSmW₂O₈, in space group C2/m.", "The magnetic order is undecided, since the lowest states are too close to rank with confidence."]}, "run_times": {"this_property": ["Our DFT code, r²SCAN single point with density of states (24 atoms, 4×4×4 k-mesh, 648-point k-mesh for the density of states, spin-polarised): 2.2 min on 16 vCPUs (AMD EPYC)."]}}